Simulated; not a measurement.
{"formula": "CuPdTeO6", "space_group": "C2/c", "property": "band gap", "method": {"name": "HSE06, without phonons or spin–orbit coupling, but for the values that name the coupling", "program": "dft", "known_error": "In our tests on nine magnetic oxides of copper, HSE06's gap was always wider than the measured one, by 1.4 eV on average."}, "notes": ["HSE06's band edges were sought on its k-mesh, at points where the ground state's bands lie at or near their edges, and where its own levels pointed to a narrower gap. So a place that symmetry doesn't fix is usually taken from those bands, and is only rough.", "Excitations within a partly filled d shell can absorb light far below this gap.", "That is with the moments along c, and is only an estimate, since a magnet's band edges may be other states in the two methods.", "Coordinates of k are in the reciprocal axes of the conventional cell.", "The remaining notes are on the crystal's structure and ground state.", "r²SCAN binds monovalent Cu in oxides too weakly against divalent Cu and the metal, by about 0.1 eV for each Cu atom in our test against measurement. So it makes Cu₂O unstable against CuO and Cu, though the real one is stable.", "r²SCAN can choose the wrong magnetic order, or give one to a crystal that really has none."], "caution": "The crystal's structure or ground state is in some doubt; see the notes after the results.", "structure": {"cell": {"a": 5.23, "b": 8.584, "c": 9, "beta": 96.23}, "sites": [["Cu", "4a", 0, 0, 0], ["Pd", "4e", 0, 0.3267, 0.25], ["Te", "4e", 0, 0.6629, 0.25], ["O", "8f", 0.1288, 0.4984, 0.134], ["O", "8f", 0.1544, 0.1794, 0.6318], ["O", "8f", 0.1683, 0.1677, 0.1272]], "relaxed_in": "r²SCAN", "starting_structure": "a calculated one from the Alexandria database"}, "values": {"band_gap_eV": 2.66, "gap_type": "indirect", "valence_top_at": "near k = (0.21, 0.85, 0.4)", "conduction_bottom_at": "zone-boundary point k = (0.5, 0.5, −0.5)", "least_direct_gap_eV": 2.75, "least_direct_gap_at": "zone-boundary point k = (0.5, 0.5, −0.5)", "band_gap_with_spin_orbit_eV": 2.66, "sizes_of_the_largest_moments_within_atomic_spheres_μB": {"Cu": 0.8}}, "ground_state": {"method": "r²SCAN", "program": "dft", "energy_above_hull_meV_per_atom": 12, "band_gap_eV": 0.7, "band_gap_with_spin_orbit_eV": 0.7, "magnetic_order": "antiferromagnetic", "kind_of_order_is_decided_in_this_method": false}, "notes_on_the_results": {"notes": ["Spin–orbit coupling doesn't change the gap in r²SCAN on this structure, and so is taken not to change HSE06's.", "The remaining notes are on the crystal's structure and ground state.", "The crystal's relaxation began in space group P-31c with 18 atoms in the primitive cell, and didn't keep that symmetry.", "Against the structure on which the magnetic orders were first compared, the lowest one's relaxation strains the crystal by up to 7.6% and shifts atoms by up to 0.14 Å."]}, "run_times": {"this_property": ["HSE06 single point with band energies (18 atoms, 45 k-points, bands at 6 k-points, spin-polarised): 86 s on 16 vCPUs (AMD EPYC)."]}}